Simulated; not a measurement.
{"formula": "Li5OsO5", "space_group": "C2/m", "property": "effective masses", "method": {"name": "r²SCAN without spin–orbit coupling or phonons, as the bare bands' conductivity masses, averaged over each edge's carriers at 300 K", "program": "The DFT code and BoltzTraP2 26.3.1", "known_error": "We have no test on magnets or on bands as narrow as its holes', whose masses depend strongly on the functional, and whose real carriers often hop as small polarons."}, "notes": ["A carrier's mass is the harmonic mean over directions.", "The distance to the next band is the least at one k-point, among the states within 0.1 eV of the edge.", "The masses are averaged over magnetic domains.", "Spin–orbit coupling on its heavy atoms can change the masses markedly.", "The moments are held in their order, which a real crystal may have lost at 300 K. Another order, even of nearly the same energy, can halve or double a heavy mass.", "Values are capped at 50 mₑ. A heavier mass is only rough, and the interpolation's noise can make it far too light.", "The remaining notes are on the crystal's structure and ground state.", "With spin–orbit coupling a gap in r²SCAN is usually too narrow, so it needn't be nearer the real one than the gap without.", "The magnetic orders were compared without spin–orbit coupling, which is strong on Os, and can change which is lowest.", "r²SCAN can choose the wrong magnetic order, or give one to a crystal that really has none."], "caution": "Some of these results are doubtful; see the notes after them.", "values": {"electron_mass_mₑ": 1.8, "electron_masses_by_direction_mₑ": {"along b": 0.65, "along a": 13, "normal to the ab plane": "over 50"}, "electron_density_of_states_mass_mₑ": 7.4, "effective_density_of_conduction_states_at_300_K_per_cm3": 5e+20, "distance_to_the_next_conduction_band_of_its_spin_eV": 0.01, "hole_mass_mₑ": 6.0, "hole_masses_by_direction_mₑ": {"at 4° from the normal to the ab plane": 4.2, "at 4° from a": 7.0, "along b": 8.4}, "hole_density_of_states_mass_mₑ": 6.2, "effective_density_of_valence_states_at_300_K_per_cm3": 3.9e+20, "distance_to_the_next_valence_band_of_its_spin_eV": 0.05}, "structure": {"cell": {"a": 9.688, "b": 3.847, "c": 5.792, "beta": 108.29}, "sites": [["Li", "2a", 0, 0, 0], ["Li", "4i", 0.2862, 0, 0.1522], ["Li", "4i", 0.305, 0, 0.6403], ["Os", "2c", 0, 0, 0.5], ["O", "2d", 0, 0.5, 0.5], ["O", "4i", 0.1457, 0, 0.3257], ["O", "4i", 0.1539, 0, 0.8191]], "relaxed_in": "r²SCAN", "starting_structure": "a calculated one, made by putting other elements into a structure from the Materials Project or the Crystallography Open Database and relaxing it with the learned potential PET-OMat"}, "ground_state": {"method": "r²SCAN", "program": "dft", "energy_above_hull_meV_per_atom": 0, "magnetic_order": "antiferromagnetic"}, "notes_on_the_results": {"notes": ["Electrons: 0.65 mₑ along b, 12.6 along a and 56 normal to the ab plane, with a harmonic mean of 1.83. Their density-of-states mass, with all bands and valleys, is 7.37 mₑ. At the edge's own wavevector, the next band of its spin lies 0.08 eV higher. Among the states within 0.1 eV of the edge, that vertical distance falls to about 0.01 eV.", "The gap of these bands, 1.39 eV, is well under HSE06's, 2.73, so their edges may be other states than the real ones, or have other shapes.", "The magnetic cell is twice as large as the crystal's primitive cell. That folds the bands, so the next band can be the same one, brought from another wavevector.", "The remaining notes are on the crystal's structure and ground state.", "Without a U, the gap in r²SCAN of a compound with moments on an open d shell can be several times too narrow."]}, "run_times": {"this_property": ["r²SCAN single point with band energies, 5 runs (22 atoms, 210 k-points, spin-polarised): from 25 s to 56 s (both of those: bands at 320 k-points) on 16 vCPUs, summing to 3.2 min.", "BoltzTraP2, band interpolation and Boltzmann transport (22 atoms, 12 bands, 681 irreducible k-points): 15 s on 4 vCPUs (AMD EPYC).", "Together these used 53 vCPU-minutes."]}}